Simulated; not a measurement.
{"formula": "Y2Pt4InSi3", "space_group": "P-4m2", "property": "optical response and colour of a metal", "method": {"name": "r²SCAN", "program": "dft", "known_error": "In our tests on 21 metals, its reflectance near 633 nm missed the measured one by 4 percentage points in the median, but by 19 to 28 in copper, TiN and AuAl₂, and in an earlier test by 38 in VN."}, "notes": ["The spectrum is that of independent particles, without local fields or spin–orbit coupling. The free electrons' damping isn't calculated, but taken as 0.1 eV. The transitions between bands are smeared by 0.1 eV, and their lifetimes, which would smooth peaks and dips, are left out.", "A reflectance is a flat surface's at normal incidence, and the colour is that of its mirror reflection in daylight. They and ε are means over polarisations. The film is free-standing and has that mean ε, and the sunlight is AM1.5G. The sphere is far smaller than the wavelength, and a value for a range is a mean over photon energy. The dip is the lowest clear local minimum from 390 to 750 nm, and its place is only rough.", "The lowest plasmon is taken as the first energy at which ε₁ rises through zero with an ε₂ under 2, or under 5 if that zero is sharp. The strongest peak of energy loss can lie far higher. Over 8 eV ε₁ often grazes zero, so the plasmon can be many eV wide, and another zero could have counted. Its energy hasn't been tested against measurement."], "structure": {"cell": {"a": 4.154, "c": 10.53}, "sites": [["Y", "2g", 0, 0.5, 0.2398], ["Pt", "1a", 0, 0, 0], ["Pt", "1b", 0.5, 0.5, 0], ["Pt", "2g", 0, 0.5, 0.6532], ["In", "1c", 0.5, 0.5, 0.5], ["Si", "1d", 0, 0, 0.5], ["Si", "2g", 0, 0.5, 0.874]], "relaxed_in": "r²SCAN", "starting_structure": "a calculated one from the Alexandria database"}, "values": {"unscreened_plasma_energy_of_free_electrons_eV": 4.95, "least_unscreened_plasma_energy_over_polarisations_eV": 4.44, "polarisation_of_plasmon_and_onset": "across c", "lowest_plasmon_eV": 17.16, "interband_onset_eV": null, "reflectance_percent": {"450 nm": 43, "550 nm": 42, "633 nm": 50, "650 nm": 51}, "permittivity_at_633_nm": {"ε1": -1.7, "ε2": 11}, "dip_in_reflectance": {"wavelength_nm": 520, "reflectance_percent": 38}, "interband_ε2": {"0.5 eV": 62, "0.75 eV": 29, "1 eV": 21, "1.25 eV": 17, "1.5 eV": 12, "2 eV": 11, "3 eV": 8.6, "5 eV": 8.6}, "plasmonic_quality_−ε1/ε2_at_633_nm": 0.15, "colour_CIELAB": {"L*": 72, "a*": 6, "b*": 2, "C*": 7}, "sunlight_absorbed_by_an_opaque_piece_percent": 43, "daylight_through_a_10_nm_film_percent": 39, "width_of_hyperbolic_range_eV": 0.0, "absorption_of_a_small_sphere_in_water_um2_per_um3": {"400 to 700 nm": 21, "700 to 1350 nm": 8.0}, "mean_interband_ε2_from_800_to_2500_nm": 25}, "ground_state": {"method": "r²SCAN", "program": "dft", "energy_above_hull_meV_per_atom": 66, "magnetic_order": "none"}, "notes_on_the_results": {"notes": ["The free electrons' plasma energy is 4.95 eV (5.2 across c and 4.4 along c). The plasmon is given for light polarised across c, where the crystal conducts best. That polarisation's ε₁ first rises through zero at 1.83 eV, but with an ε₂ of 13 that is too damped to count as a plasmon. The lowest zero that is sharp, or has little loss, is the plasmon at 17.16 eV.", "For light polarised across c, the ε₂ of the transitions between bands is already over 1 at 0.3 eV, the lowest energy that is looked at, so no onset is given. A clear window, in which it stays under 1 just above the plasmon, is looked for only where the plasmon lies under 5 eV.", "At 633 nm, by axis, ε is 0.46 + 13i across c and −5.9 + 9.1i along c. Depending on the polarisation, it reflects 45% across c and 58% along c, a contrast of 13 points.", "Between 0.5 and 5 eV, a small sphere of it in water absorbs with its most prominent peak at 2.26 eV, where its cross-section for each volume is 22 μm² per μm³ and ε is −0.97 + 6.9i for the polarisation that absorbs most. By 5 eV that cross-section has risen further, to 49. The sphere's plasmon needs ε₁ near −3.5 and a small ε₂.", "From 4.94 eV to 6.29 eV, ε₁ is negative for one polarisation and positive for another, and that is the widest of several such stretches. But to count as hyperbolic it has to be larger in size than ε₂ in both, and no such range is 0.05 eV wide. Within that stretch it comes nearest at 5.24 eV, where ε is 1.7 + 7.2i across c and −2.2 + 8.9i along c."]}, "run_times": {"this_property": ["r²SCAN single point with independent-particle optics (10 atoms, 324 k-points, 162-point k-mesh for the optics, 147 bands, k·p interpolation between the k-points): 96 s on 4 vCPUs (AMD EPYC)."]}}